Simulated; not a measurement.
{"series": "Reduction of Cu(II) with n × 1,2,4-triazole, at a net charge of +2, to Cu(I), with no proton", "what_changes": "the number of ligands, n", "about": "These values are gathered from the members' own records, and the series may have further members that aren't given here. A pair of members is compared in the methods that have both. The methods disagree on it if two put it in opposite orders, each by more than any stated margin, and it's otherwise too close to tell if one is within that margin. Signs are counted likewise. A percentage is null where the mean size is within the margin. Agreement between methods doesn't show that they're right.", "quantities": [{"quantity": "standard potential against the hydrogen electrode, in V, with 12 outer waters", "methods_and_checks": ["Single points in def2-TZVPD and SMD water, with any CCSD(T) in a local approximation (DLPNO) and near its basis limit, on B3LYP-D4's structures and vibrations of the lowest forms that a learned potential proposed, at 25 °C. Any CCSD(T) has ωB97M-V's outer waters. All methods share their arrangements, which scatter by about 6 kJ/mol a solute, so small differences between members may be chance. Against 76 potentials that were measured, or follow from measured constants, ωB97M-V's values with 12 outer waters were 0.20 V off on average (34% of their mean size), with a mean error of +0.12. The other methods' average misses were: PBE0-D3(BJ) 0.19, r²SCAN-D4 0.31, CCSD(T) 0.08 (on 12). Between like-charged cases that differ only in the ion or the ligand, the 104 changes were off by 35% of their measured mean size, and 96% of the 83 of 0.2 V or more had the right sign. Within one oxidation state, the 46 changes were off by 14% of their measured mean size, and 100% of the 35 of 0.2 V or more had the right sign. The check of ωB97M-V, whose marks were 0.3 V, 50% and 85%, was passed."], "members": [{"member": "n = 1", "note": "[Cu(C₂H₃N₃)(H₂O)₅]²⁺ + e⁻ ⇌ [Cu(C₂H₃N₃)(H₂O)₂]⁺ + 3 H₂O. Its record lists a doubt.", "ωB97M-V": 0.26, "PBE0-D3(BJ)": 0.43, "r²SCAN-D4": 0.19}, {"member": "n = 2", "note": "[Cu(C₂H₃N₃)₂(H₂O)₃]²⁺ + e⁻ ⇌ [Cu(C₂H₃N₃)₂(H₂O)]⁺ + 2 H₂O.", "ωB97M-V": 0.19, "PBE0-D3(BJ)": 0.39, "r²SCAN-D4": 0.12}], "agreement": {"margin": 0.05, "all methods": {"on_each_member's_sign": {"agree": 2, "disagree": 0}, "on_each_pair's_order": {"agree": 0, "disagree": 0, "too_close_to_tell": 1}}, "PBE0-D3(BJ) against ωB97M-V": {"on_each_member's_sign": {"agree": 2, "disagree": 0}, "on_each_pair's_order": {"agree": 0, "disagree": 0, "too_close_to_tell": 1}, "mean_difference": 0.185, "mean_absolute_difference_as_percent_of_the_mean_size": 82.2, "mean_absolute_difference_in_changes_between_members_as_percent_of_their_mean_size": 42.9}, "r²SCAN-D4 against ωB97M-V": {"on_each_member's_sign": {"agree": 2, "disagree": 0}, "on_each_pair's_order": {"agree": 1, "disagree": 0}, "mean_difference": -0.07, "mean_absolute_difference_as_percent_of_the_mean_size": 31.1, "mean_absolute_difference_in_changes_between_members_as_percent_of_their_mean_size": 0.0}}}, {"quantity": "standard potential against the hydrogen electrode, in V, with no outer waters", "methods_and_checks": ["Single points in def2-TZVPD and SMD water, with any CCSD(T) in a local approximation (DLPNO) and near its basis limit, on B3LYP-D4's structures and vibrations of the lowest forms that a learned potential proposed, at 25 °C. Each species' form was chosen by ωB97M-V, allowing for outer waters, and so needn't be its lowest without them, or in another method. Against 76 potentials that were measured, or follow from measured constants, ωB97M-V's values with no outer waters were 0.47 V off on average (83% of their mean size), with a mean error of +0.43. The other methods' average misses were: PBE0-D3(BJ) 0.36, r²SCAN-D4 0.27, LC-ωPBE-D3(BJ) 0.44, CCSD(T) 0.29 (on 12). Between like-charged cases that differ only in the ion or the ligand, the 104 changes were off by 29% of their measured mean size, and 99% of the 83 of 0.2 V or more had the right sign. Within one oxidation state, the 46 changes were off by 18% of their measured mean size, and 100% of the 35 of 0.2 V or more had the right sign. The check of ωB97M-V, whose marks were 0.3 V, 50% and 85%, was missed."], "members": [{"member": "n = 1", "note": "[Cu(C₂H₃N₃)(H₂O)₅]²⁺ + e⁻ ⇌ [Cu(C₂H₃N₃)(H₂O)₂]⁺ + 3 H₂O. Its record lists a doubt.", "ωB97M-V": 0.84, "PBE0-D3(BJ)": 0.67, "r²SCAN-D4": 0.46, "LC-ωPBE-D3(BJ)": 0.93}, {"member": "n = 2", "note": "[Cu(C₂H₃N₃)₂(H₂O)₃]²⁺ + e⁻ ⇌ [Cu(C₂H₃N₃)₂]⁺ + 3 H₂O.", "ωB97M-V": 0.97, "PBE0-D3(BJ)": 0.8, "r²SCAN-D4": 0.6, "LC-ωPBE-D3(BJ)": 1.02}], "agreement": {"margin": 0.05, "all methods": {"on_each_member's_sign": {"agree": 2, "disagree": 0}, "on_each_pair's_order": {"agree": 1, "disagree": 0}}, "PBE0-D3(BJ) against ωB97M-V": {"on_each_member's_sign": {"agree": 2, "disagree": 0}, "on_each_pair's_order": {"agree": 1, "disagree": 0}, "mean_difference": -0.17, "mean_absolute_difference_as_percent_of_the_mean_size": 18.8, "mean_absolute_difference_in_changes_between_members_as_percent_of_their_mean_size": 0.0}, "r²SCAN-D4 against ωB97M-V": {"on_each_member's_sign": {"agree": 2, "disagree": 0}, "on_each_pair's_order": {"agree": 1, "disagree": 0}, "mean_difference": -0.375, "mean_absolute_difference_as_percent_of_the_mean_size": 41.4, "mean_absolute_difference_in_changes_between_members_as_percent_of_their_mean_size": 7.7}, "LC-ωPBE-D3(BJ) against ωB97M-V": {"on_each_member's_sign": {"agree": 2, "disagree": 0}, "on_each_pair's_order": {"agree": 1, "disagree": 0}, "mean_difference": 0.07, "mean_absolute_difference_as_percent_of_the_mean_size": 7.7, "mean_absolute_difference_in_changes_between_members_as_percent_of_their_mean_size": 30.8}}}]}